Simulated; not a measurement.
{"formula": "FeScF6", "space_group": "Fm-3m", "property": "electric field gradients and quadrupole couplings", "method": {"name": "r²SCAN+U (U = 2.5 eV on Fe)", "program": "dft", "known_error": "In our tests on 74 crystals, none a known magnet or with a U, 83 quadrupole couplings lay typically 10% from the measured ones, but small ones can be far off, and in four salts with nearly degenerate d orbitals Fe's Mössbauer splittings were mostly 1.6 to 3 times too large."}, "notes": ["The gradients are for atoms at rest. Vzz is the tensor's principal value of largest size.", "The gradients are those of the magnetic state, whose order, uneven filling of the orbitals or slight distortion can give a site a gradient or an asymmetry that the structure's symmetry forbids. Where it makes a site's atoms differ, the largest is given.", "The remaining notes are on the crystal's structure and ground state.", "In our tests on five chlorides and bromides, the gap in r²SCAN with a U was up to 1.5 eV too narrow. We have tested no fluoride, whose gap may be several eV too narrow.", "r²SCAN+U can choose the wrong magnetic order, or give one to a crystal that really has none."], "structure": {"cell": {"a": 7.892}, "sites": [["Fe", "4a", 0, 0, 0], ["Sc", "4b", 0.5, 0.5, 0.5], ["F", "24e", 0.2449, 0, 0]], "relaxed_in": "r²SCAN+U (U = 2.5 eV on Fe)", "starting_structure": "a calculated one from the Alexandria database"}, "values": {"sites": {"Fe": {"Vzz_1e21_V_per_m2": 0.0}, "Sc": {"Vzz_1e21_V_per_m2": 0.0}, "F": {"Vzz_1e21_V_per_m2": 9.17, "asymmetry": 0.0, "Vzz_axis": "along ⟨100⟩ (along its bonds to Fe and Sc)"}}}, "ground_state": {"method": "r²SCAN+U", "program": "dft", "energy_above_hull_meV_per_atom": 12, "magnetic_order": "antiferromagnetic"}, "notes_on_the_results": {"notes": ["Among the atoms of F, Vzz lies along 3 different directions.", "By Löwdin's projections, F's p orbital along the axis of Vzz holds 1.81 electrons, and the two across it 1.93 each on average. These counts move charge from anions to cations, so they compare only between sites with like neighbours, and to about 0.03 electron. In our tests an imbalance of under 0.2 electron followed the gradient poorly."]}, "run_times": {"this_property": ["r²SCAN+U single point with electric field gradients (16 atoms, 256 k-points, spin-polarised): 14 s on 16 vCPUs (AMD EPYC).", "r²SCAN+U single point (16 atoms, 256 k-points, spin-polarised): 18 s on 16 vCPUs (AMD EPYC).", "Together these used 8.5 vCPU-minutes."]}}